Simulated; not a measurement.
{"formula": "Ga2O3", "crystal": "β-Ga2O3", "space_group": "C2/m", "property": "how much a point defect lowers the lattice thermal conductivity", "of": {"defect": "Se on O's site", "site": "4i (0.1647, 0, 0.6094)", "charge": 0, "unpaired_electrons": 0, "guest's_distance_from_that_site_in_r²SCAN_Å": 0.48, "masses_amu": {"Se": 79.0, "O": 16.0}, "1e20_per_cm3_as_percent_of_the_atoms": 0.11}, "series": ["Defects on O's site in β-Ga2O3, at a charge of 0, as scatterers of heat", "Se on O's site in β-Ga2O3, at each charge, as a scatterer of heat", "Se on O's site in different crystals, at a charge of 0, as a scatterer of heat"], "method": {"programs": "VASP 6.6.1 for the forces, phono3py 4.13 for three-phonon scattering and the Boltzmann equation, FourPhonon 1.3 for four-phonon scattering, and our own scripts for the sum over the three lowest branches, isotope scattering (by Tamura's formula), relaxations, force constants and T-matrix", "steps": ["The defect's spin and starting structure were taken from a separate search of ours in VASP, among several structures. By that search's energies in r²SCAN, set against HSE06's band edges, this is its stable charge for Fermi levels from 1.63 to 4.2 eV above the valence-band top, in a gap of 4.2 eV.", "It was relaxed in r²SCAN in supercells of 90 and 160 sites, and from r²SCAN's structure in HSE06 and in PBEsol in 90, each at that method's own lattice constants. Its distances and stretching constants are given for the large supercell in r²SCAN, and for the small one in the other two.", "In each of those, force constants were calculated for the guest and its first neighbours, and for any far-moved or spin-bearing atoms and their neighbours, by moves of ±0.02 Å, with symmetry used for equivalent atoms. In r²SCAN's small supercell that was done for the nearest 19 atoms, out to about the second neighbours, and every method takes the outer ones' part from there. HSE06 and PBEsol take the change from the small supercell to the large one from r²SCAN. Further out, to about 9 Å, the change in the force constants comes from the defect's strain and the pure crystal's third-order constants.", "Each phonon's rate of scattering is the T-matrix's, which holds to all orders for one defect in an endless crystal (after Mingo and others, 2010). It's averaged over the defect's orientations, multiplied by the concentration, and added to the phonon's other rates. A rate that is given for a frequency is a weighted mean over the phonons within about 12% of it, each scaled to it as the fourth power (or within about 20% and as the square, for the pure crystal's). So near a sharp resonance it can be far from the rate at that very frequency. Mass and bonds interfere, so their separate parts don't add up to the whole. A resonance here is a frequency at which one scattering channel's phase shift rises through an odd multiple of π/2, where that channel scatters as strongly as it can. It may be sharp or very broad, and is counted only if the shift goes on by at least 0.1π before it falls back. The shifts are found with the crystal's spectrum smoothed over about 0.2% of its highest frequency, so a resonance that needs a sharper feature of that spectrum, such as a flat band's edge, isn't counted. In 200 tests on coarser grids of frequencies and wavevectors, 96% gave the same result within 3%. In the others the lowest resonance moved by up to 60%, or was found on only one grid.", "The pure crystal was relaxed in each method, at 0 K and with no thermal expansion. HSE06's was relaxed in r²SCAN with the hybrid's change in the forces and stress added, as found in a supercell of 90 atoms.", "Its harmonic force constants come from moving each atom by ±0.02 Å, in r²SCAN in a supercell of 160 atoms. HSE06's and PBEsol's are those, plus the method's own difference from r²SCAN in 90 atoms. Each supercell has one k-point, away from Γ, and a cutoff of 420 eV. The dipoles' long-range part has VASP's Born charges in PBEsol, and the electronic permittivity in r²SCAN from our DFT code. It's multiplied by 1.05 in HSE06 and 0.91 in PBEsol, as fitted to their distant force constants.", "Its third- and fourth-order constants were fitted to the forces in small, randomly shaken supercells, in r²SCAN and in PBEsol. HSE06 has no fit of its own. It takes r²SCAN's, with the third order multiplied by 0.99, the ratio of the two methods' cubic forces in one shaken supercell.", "The conductivity is the lattice's alone, with three-phonon, four-phonon and natural isotope scattering, and is a mean over directions unless one is named. Relaxation times were summed over a mesh of 2,990 wavevectors, except in the three lowest branches, which our own script summed over 6,000 distinct ones that crowd towards Γ. There the three- and four-phonon rates are interpolated, with the three-phonon ones near Γ calculated on meshes two and four times as fine. For longer waves than were calculated, both are taken to fall as the square of the frequency. What the full solution of the Boltzmann equation adds to the relaxation times' result was taken from a mesh of 126 wavevectors, and the tunnelling between branches was added."], "known_error": "This method missed our pass mark against measurements at 300 K. For 11 impurities that give few free carriers, r²SCAN's added thermal resistivity is typically off by a factor of 1.6, either way, where the mark was 1.5. The worst three are off by 2.5 to 3, and the conductivity itself typically by 22%. Of 21 pairs of their samples that differ clearly, 15 are in the right order. A twelfth impurity gave no result. No oxide is in that check. The change in the force constants is cut off beyond the nearest atoms, in every method alike. Against r²SCAN's own forces for a frozen sound wave, on ten dopants, that put the bonds' part of the scattering off by about 10% in the middle of the acoustic band, and by a typical factor of 1.5 (2.7 at worst) at the lowest frequencies tested, either way. Against published calculations of 12 defects, r²SCAN's added resistivity is within 40% for nine. For three shallow dopants it's about two to four times smaller than theirs, which we haven't explained."}, "results": {"r²SCAN": {"mean_conductivity_at_300_K_W_per_m_K": {"pure": 19.0, "1e17 per cm³": 19.0, "1e18 per cm³": 19.0, "1e19 per cm³": 18.7, "1e20 per cm³": 16.6, "1e21 per cm³": 10.7}, "defects_per_cm3_that_lower_it_by": {"a tenth": 7.3e+19, "half": "over 1e21"}, "with_1e20_defects_per_cm3": {"fall_at_300_K_percent": 13, "added_thermal_resistivity_at_300_K_m_K_per_kW": 7.6, "conductivity_at_300_K_with_part_of_the_scattering_W_per_m_K": {"the change of mass alone": 17.7, "the change of the bonds alone": 17.1}, "other_conductivities_W_per_m_K": {"along a, at 300 K": {"pure": 14.1, "with_defects": 12.7}, "along b, at 300 K": {"pure": 24.5, "with_defects": 20.5}, "across a and b, at 300 K": {"pure": 18.6, "with_defects": 16.7}, "at 200 K": {"pure": 32.5, "with_defects": 26.2}, "at 400 K": {"pure": 13.6, "with_defects": 12.3}, "at 600 K": {"pure": 8.71, "with_defects": 8.19}, "with boundaries that limit free paths to 20 nm, at 300 K": {"pure": 6.17, "with_defects": 5.38}, "with boundaries that limit free paths to 100 nm, at 300 K": {"pure": 10.2, "with_defects": 8.6}, "with boundaries that limit free paths to 1000 nm, at 300 K": {"pure": 15.0, "with_defects": 12.8}}, "below_which_half_of_the_heat_is_carried_by_relaxation_times_at_300_K": {"frequency_THz": {"pure": 2.3}, "free_path_nm": {"pure": 79}}, "mean_scattering_rates_of_phonons_at_300_K_per_ns": {"1 THz": {"by_the_defects": 0.2, "by_their_mass_alone": 0.068, "by_their_bonds_alone": 0.13, "in_the_pure_crystal": 16}, "1.5 THz": {"by_the_defects": 1.1, "by_their_mass_alone": 0.39, "by_their_bonds_alone": 0.71, "in_the_pure_crystal": 36}, "2 THz": {"by_the_defects": 4.8, "by_their_mass_alone": 1.7, "by_their_bonds_alone": 3.4, "in_the_pure_crystal": 63}, "3 THz": {"by_the_defects": 36, "by_their_mass_alone": 21, "by_their_bonds_alone": 22, "in_the_pure_crystal": 130}, "4 THz": {"by_the_defects": 93, "by_their_mass_alone": 27, "by_their_bonds_alone": 76, "in_the_pure_crystal": 210}, "6 THz": {"by_the_defects": 79, "by_their_mass_alone": 26, "by_their_bonds_alone": 68, "in_the_pure_crystal": 320}}}, "lowest_resonance": {"frequency_THz": 3.4}, "the_guest's_neighbours": [{"to": "1 Ga", "distance_Å": 2.28, "stretching_constant_eV_per_Å2": 11.0}, {"to": "2 Ga", "distance_Å": 2.36, "stretching_constant_eV_per_Å2": 8.1}], "O's_neighbours_in_the_pure_crystal": [{"to": "1 Ga", "distance_Å": 1.84, "stretching_constant_eV_per_Å2": 13.4}, {"to": "2 Ga", "distance_Å": 1.95, "stretching_constant_eV_per_Å2": 6.1}], "principal_stiffnesses_against_moving_that_atom_alone_eV_per_Å2": {"Se": [11.7, 14.0, 23.6], "O in the pure crystal": [6.2, 15.0, 27.0]}}, "HSE06": {"mean_conductivity_at_300_K_W_per_m_K": {"pure": 16.4, "1e17 per cm³": 16.4, "1e18 per cm³": 16.4, "1e19 per cm³": 16.2, "1e20 per cm³": 14.5, "1e21 per cm³": 9.39}, "defects_per_cm3_that_lower_it_by": {"a tenth": 7.9e+19, "half": "over 1e21"}, "with_1e20_defects_per_cm3": {"fall_at_300_K_percent": 12, "added_thermal_resistivity_at_300_K_m_K_per_kW": 8.3, "conductivity_at_300_K_with_part_of_the_scattering_W_per_m_K": {"the change of mass alone": 15.5, "the change of the bonds alone": 14.8}, "other_conductivities_W_per_m_K": {"along a, at 300 K": {"pure": 12.1, "with_defects": 11.0}, "along b, at 300 K": {"pure": 20.9, "with_defects": 17.7}, "across a and b, at 300 K": {"pure": 16.3, "with_defects": 14.7}, "at 200 K": {"pure": 27.7, "with_defects": 22.6}, "at 400 K": {"pure": 11.8, "with_defects": 10.8}, "at 600 K": {"pure": 7.61, "with_defects": 7.2}, "with boundaries that limit free paths to 20 nm, at 300 K": {"pure": 5.65, "with_defects": 4.97}, "with boundaries that limit free paths to 100 nm, at 300 K": {"pure": 9.04, "with_defects": 7.73}, "with boundaries that limit free paths to 1000 nm, at 300 K": {"pure": 13.1, "with_defects": 11.2}}, "below_which_half_of_the_heat_is_carried_by_relaxation_times_at_300_K": {"frequency_THz": {"pure": 2.2}, "free_path_nm": {"pure": 74}}, "mean_scattering_rates_of_phonons_at_300_K_per_ns": {"1 THz": {"by_the_defects": 0.26, "by_their_mass_alone": 0.067, "by_their_bonds_alone": 0.19, "in_the_pure_crystal": 21}, "1.5 THz": {"by_the_defects": 1.5, "by_their_mass_alone": 0.38, "by_their_bonds_alone": 1.1, "in_the_pure_crystal": 47}, "2 THz": {"by_the_defects": 7.8, "by_their_mass_alone": 1.7, "by_their_bonds_alone": 6.3, "in_the_pure_crystal": 82}, "3 THz": {"by_the_defects": 48, "by_their_mass_alone": 18, "by_their_bonds_alone": 33, "in_the_pure_crystal": 160}, "4 THz": {"by_the_defects": 110, "by_their_mass_alone": 26, "by_their_bonds_alone": 90, "in_the_pure_crystal": 280}, "6 THz": {"by_the_defects": 83, "by_their_mass_alone": 28, "by_their_bonds_alone": 70, "in_the_pure_crystal": 380}}}, "lowest_resonance": {"frequency_THz": 3.4}, "the_guest's_neighbours": [{"to": "1 Ga", "distance_Å": 2.27, "stretching_constant_eV_per_Å2": 11.1}, {"to": "2 Ga", "distance_Å": 2.35, "stretching_constant_eV_per_Å2": 8.4}], "O's_neighbours_in_the_pure_crystal": [{"to": "1 Ga", "distance_Å": 1.83, "stretching_constant_eV_per_Å2": 12.9}, {"to": "2 Ga", "distance_Å": 1.94, "stretching_constant_eV_per_Å2": 5.8}], "principal_stiffnesses_against_moving_that_atom_alone_eV_per_Å2": {"Se": [11.8, 14.1, 23.5], "O in the pure crystal": [6.4, 15.1, 26.9]}}, "PBEsol": {"mean_conductivity_at_300_K_W_per_m_K": {"pure": 17.2, "1e17 per cm³": 17.2, "1e18 per cm³": 17.2, "1e19 per cm³": 16.9, "1e20 per cm³": 15.1, "1e21 per cm³": 9.73}, "defects_per_cm3_that_lower_it_by": {"a tenth": 7.6e+19, "half": "over 1e21"}, "with_1e20_defects_per_cm3": {"fall_at_300_K_percent": 12, "added_thermal_resistivity_at_300_K_m_K_per_kW": 8.2, "conductivity_at_300_K_with_part_of_the_scattering_W_per_m_K": {"the change of mass alone": 16.1, "the change of the bonds alone": 15.5}, "other_conductivities_W_per_m_K": {"along a, at 300 K": {"pure": 12.5, "with_defects": 11.3}, "along b, at 300 K": {"pure": 22.4, "with_defects": 18.9}, "across a and b, at 300 K": {"pure": 16.8, "with_defects": 15.1}, "at 200 K": {"pure": 29.1, "with_defects": 23.6}, "at 400 K": {"pure": 12.3, "with_defects": 11.2}, "at 600 K": {"pure": 7.93, "with_defects": 7.48}, "with boundaries that limit free paths to 20 nm, at 300 K": {"pure": 5.83, "with_defects": 5.12}, "with boundaries that limit free paths to 100 nm, at 300 K": {"pure": 9.48, "with_defects": 8.07}, "with boundaries that limit free paths to 1000 nm, at 300 K": {"pure": 13.8, "with_defects": 11.8}}, "below_which_half_of_the_heat_is_carried_by_relaxation_times_at_300_K": {"frequency_THz": {"pure": 2.2}, "free_path_nm": {"pure": 72}}, "mean_scattering_rates_of_phonons_at_300_K_per_ns": {"1 THz": {"by_the_defects": 0.24, "by_their_mass_alone": 0.078, "by_their_bonds_alone": 0.15, "in_the_pure_crystal": 18}, "1.5 THz": {"by_the_defects": 1.3, "by_their_mass_alone": 0.45, "by_their_bonds_alone": 0.86, "in_the_pure_crystal": 40}, "2 THz": {"by_the_defects": 6.3, "by_their_mass_alone": 2.1, "by_their_bonds_alone": 4.7, "in_the_pure_crystal": 70}, "3 THz": {"by_the_defects": 55, "by_their_mass_alone": 31, "by_their_bonds_alone": 30, "in_the_pure_crystal": 140}, "4 THz": {"by_the_defects": 90, "by_their_mass_alone": 26, "by_their_bonds_alone": 77, "in_the_pure_crystal": 230}, "6 THz": {"by_the_defects": 75, "by_their_mass_alone": 26, "by_their_bonds_alone": 68, "in_the_pure_crystal": 350}}}, "lowest_resonance": {"frequency_THz": 3.2}, "the_guest's_neighbours": [{"to": "1 Ga", "distance_Å": 2.28, "stretching_constant_eV_per_Å2": 10.5}, {"to": "2 Ga", "distance_Å": 2.36, "stretching_constant_eV_per_Å2": 8.0}], "O's_neighbours_in_the_pure_crystal": [{"to": "1 Ga", "distance_Å": 1.84, "stretching_constant_eV_per_Å2": 12.4}, {"to": "2 Ga", "distance_Å": 1.95, "stretching_constant_eV_per_Å2": 5.7}], "principal_stiffnesses_against_moving_that_atom_alone_eV_per_Å2": {"Se": [11.2, 12.9, 21.7], "O in the pure crystal": [5.6, 13.9, 25.0]}}}, "agreement": "At 300 K, 1e20 of these defects per cm³ lower the mean conductivity by 13% in r²SCAN, 12% in HSE06 and 12% in PBEsol. So the methods agree closely on the added resistivity, whose largest value is 1.08 times the smallest. Beside that of the O that it replaces, the guest's mean stiffness is 2% higher in r²SCAN, 2% higher in HSE06 and 3% higher in PBEsol. In every method the change of the bonds alone scatters more than that of mass. The lowest resonance is at 3.4 THz in r²SCAN, 3.4 THz in HSE06 and 3.2 THz in PBEsol.", "structure": {"host": {"cell_in_Å": {"r²SCAN": {"a": 12.276, "b": 3.047, "c": 5.822, "β": 103.8}, "HSE06": {"a": 12.285, "b": 3.042, "c": 5.807, "β": 103.736}, "PBEsol": {"a": 12.273, "b": 3.049, "c": 5.811, "β": 103.733}}, "sites_in_r²SCAN": [["Ga", "4i", 0.0907, 0.0, 0.295], ["Ga", "4i", 0.3412, 0.0, 0.1853], ["O", "4i", 0.1647, 0.0, 0.6094], ["O", "4i", 0.1733, 0.0, 0.0629], ["O", "4i", 0.4963, 0.0, 0.7561]], "starting_structure": "a measured one from the Crystallography Open Database"}, "the_guest's_place_in_r²SCAN_as_fractions_of_the_cell": [0.199, 0.0, 0.582], "nearby_atoms_in_r²SCAN_in_Å_from_the_guest_with_x_along_a_and_y_in_the_plane_of_a_and_b": [["Se", 0.0, 0.0, 0.0], ["Ga", -1.08, 0.0, -2.01], ["Ga", -0.87, -1.65, 1.44], ["Ga", -0.87, 1.65, 1.44], ["O", 2.08, -1.55, -1.13], ["O", 2.08, 1.55, -1.13], ["O", 1.12, 1.6, 2.1], ["O", 1.12, -1.6, 2.1], ["Ga", 2.39, -1.52, 0.7], ["Ga", 2.39, 1.52, 0.7], ["O", -0.99, 0.0, 2.78], ["O", 0.43, 0.0, -3.08], ["O", -0.48, -3.1, 0.17], ["O", -0.48, 3.1, 0.17], ["O", -1.99, -1.58, -2.01], ["O", -1.99, 1.58, -2.01], ["Ga", 2.34, 0.0, -2.28], ["O", -2.75, -1.54, 0.98], ["O", -2.75, 1.54, 0.98]]}, "notes": {"on all the methods": ["These values are for this defect alone, spread at random, with no clusters or precipitates. The higher concentrations may be far more than the crystal can dissolve.", "Spin–orbit coupling is left out.", "In r²SCAN, the added resistivity at 1e20 per cm³ changes by 3.2% without the finest mesh of wavevectors, by relaxation times, and by 2.5% if the second neighbours' own force constants come from the strain alone.", "One of the pure crystal's shear moduli can be found from its long waves in two ways, which elasticity requires to agree. As speeds of sound, they differ by 8% in r²SCAN, probably from errors in the supercell's most distant force constants. ", "The pure crystal's own force constants and scattering rates were calculated once beforehand, in 1,291 core-hours, which the runs below leave out."]}, "run_times": ["r²SCAN relaxation in VASP (90 atoms): 1,194 s on 16 vCPUs (AMD EPYC).", "r²SCAN force constants in VASP, 6 runs (90 atoms): 1,321 to 1,833 s each on 16 vCPUs (AMD EPYC, Intel Xeon).", "the change in the force constants, and the supercell's stability, 4 runs: 1 to 3 s each on 4 vCPUs (AMD EPYC, Intel Xeon).", "r²SCAN relaxation in VASP (160 atoms): 1,398 s on 32 vCPUs (AMD EPYC).", "r²SCAN force constants in VASP, 5 runs (160 atoms): 2,134 to 2,837 s each on 32 vCPUs (AMD EPYC).", "the T-matrix, and the Boltzmann equation in phono3py, 3 runs: 128 to 184 s each on 16 vCPUs (AMD EPYC, Intel Xeon).", "the scattering's phase shifts, for any resonances, 3 runs: 69 to 81 s each on 16 vCPUs (AMD EPYC).", "HSE06 relaxation in VASP (90 atoms): 1,686 s on 32 vCPUs (AMD EPYC).", "HSE06 force constants in VASP, 5 runs (90 atoms): 2,407 to 4,585 s each on 32 vCPUs (AMD EPYC, Intel Xeon).", "PBEsol relaxation in VASP (90 atoms): 285 s on 16 vCPUs (AMD EPYC).", "PBEsol force constants in VASP (90 atoms): 2,294 s on 16 vCPUs (AMD EPYC)."]}